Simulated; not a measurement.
{"title": "On amorphous SiO₂ with 1.4 free OH per nm², GeCl₄ converts the oxide: one Si atom leaves with Cl ligands, and the rest of the reagent stays", "sort": "conversion", "process": "A model of a step in thermal atomic layer etching. Materials and reagents are varied systematically, so this pair needn't be a known or workable etch.", "surface": "amorphous SiO₂ with 1.4 free OH per nm². The reacting atom is one of the top Si atoms, chosen for its low coordination. It starts with 4 O as neighbours.", "notation": "Each energy is that of its equation's right side less the left, so it's negative where energy is released. What isn't in square brackets is a gas.", "series": [{"series": "On oxides, GeCl₄ converts the oxide: a metal atom leaves with Cl ligands, and the rest of the reagent stays", "what_changes": "the surface", "here": "amorphous SiO₂ with 1.4 free OH per nm²"}, {"series": "On amorphous SiO₂ with 1.4 free OH per nm², a reagent converts the oxide: one Si atom leaves with Cl ligands, and the rest of the reagent stays", "what_changes": "the reagent", "here": "GeCl₄"}, {"series": "On amorphous SiO₂ with 1.4 free OH per nm², MCl₄ converts the oxide: one Si atom leaves with Cl ligands, and the rest of the reagent stays", "what_changes": "the central atom M", "here": "Ge"}], "method": {"slab": "The slab was cut from a glass that the learned potential PET-MAD-S 1.6 quenched from the melt, and that r²SCAN+rVV10 relaxed to zero stress. Its lower part is held, and the cut bonds there are capped with H or OH. That potential chose which silanols to condense, and annealed the top, and r²SCAN+rVV10 then chose among several forms. For this record DFT relaxed all but the 34 held atoms of the slab's 95 (Si₂₉H₈O₅₈), in a periodic cell of 12.05 by 12.04 Å at 91° (1.45 nm²) that is 30 Å high.", "dft": "Plane-wave PAW DFT in our DFT code, with a cutoff of 570 eV (around which the plane waves fade out), the Γ point alone, Gaussian smearing of 0.02 eV and a dipole correction. Each gas is one molecule in a box, at the same cutoff. Structures were converged on r²SCAN+rVV10's own forces, to 0.03 eV/Å unless a doubt says otherwise, by our optimiser, in which a learned potential only chooses the next point. Each energy is then a single point with a search for lower electronic states, magnetic ones included. The values in HSE06-D3(BJ), rev-vdW-DF2, RPBE and ωB97M-V are such single points on r²SCAN+rVV10's structures, and not those methods' own minima or saddles. RPBE has no dispersion term, so can put a state that dispersion binds, as it does a large adsorbed molecule, far too high.", "search": "Each changed surface was searched with the potential PET-MAD-S 1.6, learned from r²SCAN without spin, with D3(BJ) added, in 432 relaxations from random starts, short hot dynamics, ligands placed anew and hops of anions. Only forms in which every ligand is whole and bonded to some metal atom or the new centre, and no other metal atom has moved by over 1.6 Å, were counted. None was counted in which a bridge between two other Si has opened. Those counts include a deeper search, from new starts and with more moves of anions, for the surface with 1 Ge in place of its Si atom. Molecules' shapes and spins were searched with the learned potential OrbMol-v2. DFT relaxed the lowest one or few of each, and its own lowest is given. A lower form may exist."}, "known_errors": ["This sort of step hasn't been checked against measurements on surfaces.", "A search with twice the effort and another seed led DFT to a form of one of the changed surfaces over 0.1 eV lower in 11 of 46 repeated cases (by up to 1.33 eV). Those repeats were made without any deeper search. On halides, slabs with 1.5 to 2.1 times the atoms changed 12 cases' energies by 0.076 eV on average (2.1% of their mean size), and by at most 0.22. VASP, on the same structures and where it found the same total moments, changed 26 cases' energies by 0.035 eV on average (1.3% of their mean size), and by at most 0.18. A finer k-mesh changed 24 cases' energies by 0.007 eV on average (0.2% of their mean size), and by at most 0.08.", "With two or more ligands on the atom, one search alone can miss a far lower form. ", "Molecules and crystals passed our check of the changes between like cases, against measured or tabulated enthalpies, which include the vibrations that these energies lack. r²SCAN+rVV10's mean errors, with their shares of the enthalpies' mean size, were 0.17 eV (5%) for 19 sublimations of halides, 0.10 eV (9%) for 13 gaseous dimers and adducts, 0.31 eV (33%) for 9 gas reactions that each exchange two to four F for Cl (half of it from InF₃ alone) and 0.33 eV (35%) for 4 reactions that form gaseous acetylacetonates. In the first two groups its values mostly lie above the enthalpies. On r²SCAN+rVV10's structures the four shares were 4, 8, 50 and 52% in HSE06-D3(BJ); 11, 10, 39 and 46% in rev-vdW-DF2; 43, 42, 41 and 53% in RPBE; 4, 5, 35 and 24% in ωB97M-V.", "Energies are electronic ones, extrapolated to no smearing, with no zero-point, thermal or entropy terms and no spin–orbit coupling. They hold for this slab and coverage, and the slab's size wasn't varied for this case.", "These are differences between minima. No barrier was calculated, nor any decomposition of the ligands, and each gas is the one written molecule, though some would condense or form larger ones.", "A conversion counts from the free reagent and the bare surface, so it includes the binding of all that stays. The merely adsorbed reagent may lie far lower, so a negative value doesn't show that the oxide is etched."], "doubts": ["This is one patch of 1.5 nm² of one glass, whose sites differ from each other and from other patches'. It has strained small rings, and hollows about 5 Å deep. Its two silanols are a vicinal pair, with no hydrogen bond. One top Si is strongly flattened, and may be unusually reactive.", "The reacting Si is in a strained three-membered ring, so it's probably more reactive than most of a silica surface."], "values": [{"quantity": "energy of the conversion", "definition": "[the starting surface] + GeCl₄ → [the surface with 1 Ge in place of its Si atom] + SiCl₄", "eV": {"r²SCAN+rVV10": 1.69, "HSE06-D3(BJ)": 1.67, "rev-vdW-DF2": 1.69, "RPBE": 1.58, "ωB97M-V": 1.7}, "agreement": "The 4 methods with dispersion agree on the sign, and span 0.03 eV, or 2% of r²SCAN+rVV10's value. RPBE, without dispersion, has the same sign as r²SCAN+rVV10."}], "states": {"about": "All of these are r²SCAN+rVV10's, unless a key names another method. An atom's number is its place in the cell, and a bonded neighbour is any atom within about 1.3 times the sum of the covalent radii. A slab's gap and edges are those of the whole thin slab at its k-points, surface states and underside included, so they aren't the material's own. Where a molecule has no bound empty level, its LUMO is a state of its box. The dipole is the whole cell's, and is positive where its positive end is on top. Numbers differ from state to state. Positions are those of the reacting atom, its ligands and their bonded neighbours, or of the atoms around a vacancy, with the vacuum along +z.", "each": [{"state": "the starting surface", "formula": "Si₂₉H₈O₅₈", "bonded_neighbours_Å": {"Si79": "O94 1.62, O70 1.62, O68 1.65, O80 1.67"}, "bonds_that_tie_it_to_the_surface_Å": {"Si79": [1.62, 1.65, 1.67]}, "bader_charges_e": {"Si79": 3.34}, "gap_eV": {"r²SCAN+rVV10": 5.78, "HSE06-D3(BJ)": 6.88}, "band_edges_from_the_vacuum_eV": {"r²SCAN+rVV10": {"highest_filled": -7.85, "lowest_empty": -2.07}, "HSE06-D3(BJ)": {"highest_filled": -8.77, "lowest_empty": -1.89}}, "dipole_e_Å": -0.31, "positions_Å": "O68 11.74 6.12 13.35; O70 9.80 6.16 15.10; Si79 11.40 6.35 14.95; O80 12.15 7.78 15.38; O94 12.05 5.18 15.87"}, {"state": "GeCl₄", "formula": "GeCl₄", "bonded_neighbours_Å": {"Ge1": "Cl5 2.11, Cl3 2.11, Cl4 2.11, Cl2 2.11"}, "bader_charges_e": {"Ge1": 1.98, "Cl5": -0.49}}, {"state": "the surface with 1 Ge in place of its Si atom", "formula": "GeSi₂₈H₈O₅₈", "other_starts_relaxed_by_dft_lie_higher_by_eV": [0.01], "bonded_neighbours_Å": {"Ge95": "O93 1.74, O70 1.75, O68 1.77, O79 1.78"}, "bonds_that_tie_it_to_the_surface_Å": {"Ge95": [1.75, 1.77, 1.78]}, "bader_charges_e": {"Ge95": 2.55}, "gap_eV": {"r²SCAN+rVV10": 5.55, "HSE06-D3(BJ)": 6.72}, "band_edges_from_the_vacuum_eV": {"r²SCAN+rVV10": {"highest_filled": -8.05, "lowest_empty": -2.51}, "HSE06-D3(BJ)": {"highest_filled": -8.98, "lowest_empty": -2.26}}, "dipole_e_Å": -0.45, "positions_Å": "O68 11.69 6.12 13.30; O70 9.64 6.15 15.23; O79 12.19 7.88 15.49; O93 12.15 5.16 16.01; Ge95 11.37 6.36 15.03"}, {"state": "SiCl₄", "formula": "SiCl₄", "bonded_neighbours_Å": {"Si1": "Cl3 2.02, Cl2 2.02, Cl5 2.02, Cl4 2.02"}, "bader_charges_e": {"Si1": 3.03, "Cl2": -0.76, "Cl3": -0.76, "Cl4": -0.76, "Cl5": -0.76}, "homo_lumo_gap_eV": {"r²SCAN+rVV10": 7.09, "HSE06-D3(BJ)": 7.9}, "positions_Å": "Si1 8.27 8.19 8.22; Cl2 9.40 6.59 7.73; Cl3 6.59 7.57 9.15; Cl4 9.31 9.40 9.46; Cl5 7.77 9.21 6.54"}]}, "run_times": ["r²SCAN+rVV10 relaxation in our DFT code, with the learned potential PET-MAD choosing the steps, 3 runs (95 atoms): 62 to 92 s each on 16 vCPUs (AMD EPYC, Intel Xeon).", "r²SCAN+rVV10 single point in our DFT code, with a search for lower electronic states, 3 runs (95 atoms): 57 to 149 s each on 16 vCPUs (AMD EPYC, Intel Xeon).", "search for low forms with the learned potential PET-MAD and D3(BJ), 5 runs (95 to 98 atoms): 2,168 to 6,068 s each on 16 vCPUs (AMD EPYC).", "rev-vdW-DF2 single point in our DFT code, with a search for lower electronic states, 2 runs (95 atoms): 82 to 92 s each on 16 vCPUs (AMD EPYC, Intel Xeon).", "RPBE single point in our DFT code, with a search for lower electronic states, 2 runs (95 atoms): 34 to 71 s each on 16 vCPUs (AMD EPYC, Intel Xeon).", "HSE06-D3(BJ) single point in our DFT code, with a search for lower electronic states (95 atoms): 17 s on one H200.", "ωB97M-V single point in our DFT code, with a search for lower electronic states (95 atoms): 24 s on one H200.", "search for a molecule's low forms with the learned potential OrbMol-v2, 2 runs (5 atoms): 9 to 13 s each on 8 vCPUs (AMD EPYC).", "r²SCAN+rVV10 relaxation of a molecule in our DFT code, with the learned potential OrbMol-v2 choosing the steps, 2 runs (5 atoms): 15 to 17 s each on 16 vCPUs (AMD EPYC).", "r²SCAN+rVV10 single point of a molecule in our DFT code, with a search for lower electronic states, 2 runs (5 atoms): 31 s each on 8 vCPUs (AMD EPYC).", "rev-vdW-DF2 single point of a molecule in our DFT code, with a search for lower electronic states, 2 runs (5 atoms): 20 to 21 s each on 8 vCPUs (AMD EPYC).", "RPBE single point of a molecule in our DFT code, with a search for lower electronic states, 2 runs (5 atoms): 10 to 11 s each on 8 vCPUs (AMD EPYC).", "HSE06-D3(BJ) single point of a molecule in our DFT code, with a search for lower electronic states (5 atoms): 8 s on one H200.", "ωB97M-V single point of a molecule in our DFT code, with a search for lower electronic states (5 atoms): 21 s on one H200.", "HSE06-D3(BJ) single point in our DFT code, with a search for lower electronic states (95 atoms): 14 s on one H100.", "ωB97M-V single point in our DFT code, with a search for lower electronic states (95 atoms): 28 s on one H100.", "HSE06-D3(BJ) single point of a molecule in our DFT code, with a search for lower electronic states (5 atoms): 25 s on 8 vCPUs (AMD EPYC).", "ωB97M-V single point of a molecule in our DFT code, with a search for lower electronic states (5 atoms): 87 s on 8 vCPUs (AMD EPYC)."]}